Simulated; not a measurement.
{"formula": "AmCl5", "space_group": "P-1", "property": "refractive index and optical absorption", "method": {"name": "r²SCAN+rVV10 by independent particles, moved to HSE06's gap, without excitons, local fields, phonons or spin–orbit coupling", "program": "dft", "known_error": "In our test on PbTe, whose gap spin–orbit coupling nearly closes, this method falsely made it a solar cell of 28% efficiency."}, "notes": ["Spin–orbit coupling, which is left out, splits a partly filled f shell, and may change the gap and this spectrum markedly.", "The onsets share the error of HSE06's gap. We have no test on such magnets, and in our tests on four magnetic dioxides of actinides HSE06 missed the measured gap by 0.3 eV on average.", "Coordinates of k are in the reciprocal axes of the conventional cell.", "The remaining notes are on the crystal's structure and ground state.", "Nearly all the compounds of Am from which the hull is built are copies of like elements' compounds, so a missing competing phase is likelier than usual.", "A partly filled 5f shell has several states in r²SCAN, and a calculation can end in one that is up to 0.1 eV per atom above the lowest, with another gap and another ranking of the magnetic orders. In our tests against measurement, r²SCAN bound trivalent americium too weakly, by about 0.8 eV for each Am atom, and tetravalent by 0.4. So it can make americium divalent where it really isn't.", "r²SCAN puts the filled 5f levels of americium too high and the empty ones too low, so the real gap may be much wider than r²SCAN's, as it was by 1.5 to 2 eV in our tests of three dioxides.", "The ground state's two gaps alone don't show whether spin–orbit coupling has inverted the bands.", "With spin–orbit coupling a gap in r²SCAN+rVV10 is usually too narrow, unless the bands are inverted, so it needn't be nearer the real one than the gap without.", "r²SCAN+rVV10 can choose the wrong magnetic order, or give one to a crystal that really has none."], "caution": "Some of these results are doubtful; see the notes after them.", "structure": {"cell": {"a": 4.405, "b": 5.453, "c": 6.872, "alpha": 103.03, "beta": 87.44, "gamma": 94.54}, "sites": [["Am", "1a", 0, 0, 0], ["Cl", "1c", 0, 0.5, 0], ["Cl", "2i", 0.1384, 0.3569, 0.4449], ["Cl", "2i", 0.5127, 1.0338, 0.7622]], "relaxed_in": "r²SCAN+rVV10", "starting_structure": "a guess, made by putting other elements into another crystal's structure, with its cell estimated from like compounds, by learned potentials and a fit to DFT's volumes"}, "values": {"refractive_index_at_long_wavelengths": 1.95, "electronic_permittivity": 3.81, "refractive_index_at_589_nm": 2.04, "refractive_index_at_589_nm_by_polarisation": {"at 17° from c": 1.83, "at 43° from a": 1.89, "at 41° from b": 2.35}, "birefringence_at_long_wavelengths": 0.444, "birefringence_at_589_nm": 0.521, "abbe_number": null, "onset_of_direct_absorption_at_1_per_μm_eV": 2.81, "onset_above_band_gap_eV": 0.34, "onset_of_direct_absorption_at_10_per_μm_eV": 2.92, "direct_absorption_at_589_nm_per_μm": 0, "efficiency_of_an_ideal_solar_cell_0.5_μm_thick_by_direct_absorption_percent": 5.8}, "ground_state": {"method": "r²SCAN+rVV10", "program": "dft", "energy_above_hull_meV_per_atom": 70, "magnetic_order": "ferromagnetic", "kind_of_order_is_decided_in_this_method": false}, "notes_on_the_results": {"notes": ["Spin–orbit coupling takes much of r²SCAN+rVV10's gap, so this spectrum, which lacks it, may be far from the real one.", "Every transition is moved up by 2.08 eV, which makes the least direct gap 2.81 eV, as in HSE06. The band gap in HSE06 is 2.47 eV, and without phonons nothing is absorbed between the two.", "The transition across r²SCAN+rVV10's least direct gap, at a point near k = (0.05, −0.19, 0.47), is weak: its Kane energy 2|p|²/m is 0.03 eV, as a mean over polarisations. No transition at that point up to 3.0 eV higher has a mean Kane energy of 1 eV.", "Some polarisation reaches 1 per μm at 2.81 eV, and at 2.90 eV all of them do, a spread of 0.09 eV. The first polarisation lies at 9° from b and the last at 36° from a, 85° apart.", "Up to 10 eV, the mean ε₂, smoothed by 0.1 eV, has 5 peaks, of which the lowest in energy and the most prominent are 1.9 at 3.0 eV, 1.4 at 4.6 eV, 4.3 at 6.0 eV and 2.4 at 9.4 eV.", "The mean index rises by 0.1092 from 656 to 486 nm, for an Abbe number of 9.5, which doesn't count, since with phonons the crystal would absorb some of that light across its indirect gap.", "Sunlight (AM1.5G) offers 6.5 mA/cm² above the band gap of 2.47 eV, of which a film 500 nm thick on a mirror, with no reflection at its front, absorbs 2.9 by direct transitions. With only the radiative loss of a perfect absorber with that gap, a film's efficiency would be 5.8%. With so indirect a gap a real film also absorbs with a phonon's help, as silicon does, and could be far more efficient. That is as uncertain as the absorption near the edge.", "The shift exceeds the gap that it corrects, so the strength of the absorption near the edge is uncertain. Where that absorption is strong, the index is uncertain too, even at long wavelengths. In a magnet one shift for all transitions is crude, and those within an ion's own shell, which colour many such crystals, are missing. Local fields, which are strong in a molecule or a molecular ion, would lower the index most along its bonds, and can halve the birefringence. With Am, spin–orbit coupling could lower the edge by anything from almost nothing to about 1.2 eV, and no value from this spectrum is corrected for that. If p, d or f levels of Am form a band edge, spin–orbit coupling mixes them, which can brighten a weak or forbidden transition, though not one that parity forbids, and can shrink the spread between polarisations. r²SCAN+rVV10 misplaces the f levels of Am, so the transitions from or to them are unreliable.", "The remaining notes are on the crystal's structure and ground state.", "The crystal's relaxation moved far from the starting structure.", "The crystal's strongest bonds, judged by their lengths, formed layers before its relaxation, and now form a three-dimensional network.", "The ground state's moments on americium are the spins alone, without the orbital moments that spin–orbit coupling brings. The real moments on americium, and their order, may be quite different, or they may vanish.", "The magnetic order is undecided, since the lowest states are too close to rank with confidence.", "The gap depends on the order: in r²SCAN+rVV10 and on the same k-points, another state, with opposed spins and no net moment, has a gap that is 0.08 eV wider."]}, "run_times": {"this_property": ["HSE06 single point with band energies, 2 runs (6 atoms, 54 k-points, bands at 8 k-points, spin-polarised): 2.0 to 2.6 min each on 16 vCPUs (AMD EPYC).", "PBEsol+U single point, 2 runs (6 atoms, 18 k-points, spin-polarised): 9 to 12 s each on 4 vCPUs (Intel Xeon).", "PBEsol+U search for the lowest filling of the orbitals (6 atoms, 18 k-points, spin-polarised, light settings): 21 s on 4 vCPUs (Intel Xeon).", "r²SCAN+rVV10 single point with independent-particle optics, 2 runs (6 atoms, 280 k-points, spin-polarised): 55 s (1 k-point for the optics, 22 empty bands) and 4.0 min (42 empty bands, k·p interpolation between the k-points) on 16 vCPUs (Intel Xeon).", "Together these used 2.6 vCPU-hours."]}}